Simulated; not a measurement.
{"formula": "Ti2Nb6Sn", "space_group": "C2/m", "property": "relaxed structure and formation energy", "method": {"name": "r²SCAN", "program": "dft", "known_error": "On alloys and other crystals with few anions or none in our tests, it missed measured formation enthalpies by 0.05 eV per atom and volumes by 1.5% on average. Its competing phases and elements may have used any of our builds. Put on one zero, their energies agreed within 0.13 meV per atom in nine of ten, but about one magnetic run in fifty ended in another state."}, "notes": ["A learned potential took the relaxation's first steps, and DFT finished it. No distortion of lower symmetry was looked for, except any that an order of spins or orbitals brings, so the crystal may be unstable against one.", "The values with spin–orbit coupling rest on a further run, with no atom moved. All the others leave it out.", "The hull is built from a list of measured and predicted phases of these elements, in the same method. Most of those were relaxed by a learned potential and then loosely by DFT, which in a few left the potential's cell as it was.", "In our tests the cohesive energies of 22 transition metals missed by 0.4 eV per atom on average, and a compound carries its elements' errors in proportion.", "The states at the Fermi level are averaged over about 0.1 eV.", "A label such as Nb1 counts that element's sites, in the structure's order.", "The formation energy is relative to ω-Ti (lower in r²SCAN than its usual form), bcc Nb and grey Sn.", "Our list of phases has no other structure of this formula, so none was compared.", "r²SCAN puts grey tin, the reference for Sn, about 0.1 eV per atom too far below white tin, the metal (against the real difference in Mehl et al., arXiv:2010.07168). So a metal's formation energy can be about 0.1 eV too high for each Sn atom, as our fit to measured intermetallics also finds, with a wide scatter. That changes its energy above the hull only where elemental Sn is a competing phase."], "structure": {"cell": {"a": 13.775, "b": 4.713, "c": 5.514, "beta": 113.81}, "sites": [["Ti", "4i", 0.1205, 0, 0.573], ["Nb", "4i", 0.2312, 0, 0.1317], ["Nb", "4i", 0.3377, 0, 0.6734], ["Nb", "4i", 0.4459, 0, 0.2394], ["Sn", "2a", 0, 0, 0]], "relaxed_in": "r²SCAN", "before_relaxation": {"source": "a calculated one from the Alexandria database", "space_group": "C2/m", "cell": {"a": 13.807, "b": 4.716, "c": 5.539, "beta": 113.56}, "sites": [["Ti", "4i", 0.1204, 0, 0.571], ["Nb", "4i", 0.2302, 0, 0.1287], ["Nb", "4i", 0.3376, 0, 0.6731], ["Nb", "4i", 0.4453, 0, 0.2403], ["Sn", "2a", 0, 0, 0]]}}, "values": {"formation_energy_eV_per_atom": -0.077, "energy_above_hull_meV_per_atom": 82, "cohesive_energy_eV_per_atom": 5.77, "band_gap_eV": 0.0, "states_at_fermi_level_per_eV_per_atom": 1.03, "unenhanced_sommerfeld_coefficient_mJ_per_K2_per_mol_of_atoms": 2.43, "density_g_per_cm3": 7.83, "volume_Å3_per_atom": 18.2, "magnetic_order": "none", "formation_energy_with_spin_orbit_eV_per_atom": -0.077, "band_gap_with_spin_orbit_eV": 0.0, "states_at_fermi_level_with_spin_orbit_per_eV_per_atom": 1.03, "dimensions_of_bonding": 3, "is_polar": false, "nearest_neighbours_Å": {"Nb–Nb": 2.65, "Ti–Nb": 2.81, "Ti–Sn": 2.92}, "neighbours": {"Ti": "11 Nb at 2.81 to 3.35 Å, 2 Sn at 2.92 and 3.38 Å and 1 Ti at 3.08 Å", "Nb1": "9 Nb (6 at 2.75 to 2.92 and 3 at 3.40 to 3.41 Å), 4 Ti (1 at 2.83, 2 at 3.11 and 1 at 3.35 Å) and 1 Sn at 2.97 Å", "Nb2": "9 Nb (5 at 2.75 to 2.90 and 4 at 3.29 to 3.40 Å), 3 Ti (1 at 2.81 and 2 at 2.89 Å) and 2 Sn at 3.25 Å", "Nb3": "8 Nb (4 at 2.65 to 2.86 and 4 at 3.29 to 3.52 Å), 4 Ti (2 at 2.87 and 2 at 3.34 Å) and 2 Sn at 2.94 Å", "Sn": "4 Ti (2 at 2.92 and 2 at 3.38 Å) and 10 Nb (4 at 2.94, 2 at 2.97 and 4 at 3.25 Å)"}, "lowest_mixture_of_other_formulas": [{"formula": "Nb", "share_of_atoms": 0.556}, {"formula": "Ti2NbSn", "space_group": "Cmcm", "share_of_atoms": 0.444, "formation_energy_eV_per_atom": -0.358, "structure_is_from": "OQMD"}], "energy_above_that_mixture_meV_per_atom": 82}, "notes_on_the_results": {"notes": ["No lower state came from starting with parallel or opposed spins."]}, "run_times": {"relaxation_and_ground_state": ["The learned potential PET-MAD, first guess at the structure, which DFT may not use (9 atoms): 11 s on 4 vCPUs (AMD EPYC).", "r²SCAN single point, 3 runs (9 atoms): from 16 s (200 k-points, light settings) to 21 s (60 k-points, spin-polarised) on 4 vCPUs (Intel Xeon), summing to 57 s.", "r²SCAN single point, 18 runs: from 5 s (9 atoms, 200 k-points, spin-polarised, light settings) to 31 s (18 atoms, 128 k-points, spin-polarised, light settings) on 16 vCPUs, summing to 3.4 min.", "r²SCAN relaxation (9 atoms, 243 k-points, 7 steps): 12 s on 16 vCPUs (AMD EPYC).", "r²SCAN single point with band energies (9 atoms, 315 k-points, bands at 372 k-points): 9 s on 16 vCPUs (AMD EPYC).", "r²SCAN single point with density of states (9 atoms, 128 k-points, 1,024-point k-mesh for the density of states): 34 s on 16 vCPUs (Intel Xeon).", "r²SCAN+SOC single point with density of states (9 atoms, 128 k-points, 1,024-point k-mesh for the density of states): 26 s on 16 vCPUs (AMD EPYC).", "Together these used 80 vCPU-minutes."]}}